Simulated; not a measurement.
{"formula": "KAuSe", "space_group": "Cmcm", "property": "effective masses", "method": {"name": "r²SCAN+rVV10 without spin–orbit coupling or phonons, as the bare bands' conductivity masses, averaged over each edge's carriers at 300 K", "program": "The DFT code and BoltzTraP2 26.3.1", "known_error": "In our tests against HSE06 with spin–orbit coupling, r²SCAN's mean masses were 8% off for the electrons of 12 semiconductors and 13% off for the holes of nine, which were mostly too light."}, "notes": ["A carrier's mass is the harmonic mean over directions.", "The distance to the next band is the least at one k-point, among the states within 0.1 eV of the edge.", "Spin–orbit coupling on its heavy atoms can change the masses markedly.", "Coordinates of k are in the reciprocal axes of the conventional cell.", "The remaining notes are on the crystal's structure and ground state.", "The gap in r²SCAN+rVV10 is typically 20 to 30% too narrow, by our tests.", "With spin–orbit coupling a gap in r²SCAN+rVV10 is usually too narrow, so it needn't be nearer the real one than the gap without."], "structure": {"cell": {"a": 6.413, "b": 8.099, "c": 6.593}, "sites": [["K", "4c", 0, 0.3641, 0.25], ["Au", "4a", 0, 0, 0], ["Se", "4c", 0, 0.7785, 0.25]], "relaxed_in": "r²SCAN+rVV10", "starting_structure": "a measured one from the Crystallography Open Database"}, "values": {"electron_mass_mₑ": 0.45, "electron_masses_by_direction_mₑ": {"along c": 0.32, "along b": 0.42, "along a": 0.91}, "electron_density_of_states_mass_mₑ": 0.87, "effective_density_of_conduction_states_at_300_K_per_cm3": 2e+19, "conduction_bottom_at": "near k = (0, 0.15, 0)", "distance_to_the_next_conduction_band_eV": 0.07, "hole_mass_mₑ": 0.9, "hole_masses_by_direction_mₑ": {"along c": 0.52, "along a": 0.98, "along b": 2.7}, "hole_density_of_states_mass_mₑ": 1.0, "effective_density_of_valence_states_at_300_K_per_cm3": 2.5e+19, "valence_top_at": "zone-boundary point k = (0, 1, 0)", "distance_to_the_next_valence_band_eV": 0.78}, "ground_state": {"method": "r²SCAN+rVV10", "program": "dft", "energy_above_hull_meV_per_atom": 0, "magnetic_order": "none"}, "run_times": {"this_property": ["r²SCAN+rVV10 single point with band energies (6 atoms, 60 k-points, bands at 60 k-points): 11 s on 4 vCPUs (AMD EPYC).", "r²SCAN+rVV10 single point with band energies, 5 runs (6 atoms, 60 k-points): from 9 s (bands at 254 k-points) to 14 s (bands at 320 k-points) on 16 vCPUs (AMD EPYC), summing to 54 s.", "BoltzTraP2, band interpolation and Boltzmann transport (6 atoms, 4 bands, 807 irreducible k-points): 28 s on 4 vCPUs (AMD EPYC).", "Together these used 17 vCPU-minutes."]}}